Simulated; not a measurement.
{"formula": "VMo2B2", "space_group": "Cmmm", "property": "relaxed structure and formation energy", "method": {"name": "r²SCAN", "program": "dft", "known_error": "On alloys and other crystals with few anions or none in our tests, it missed measured formation enthalpies by 0.05 eV per atom and volumes by 1.5% on average. Its competing phases and elements may have used any of our builds. Put on one zero, their energies agreed within 0.13 meV per atom in nine of ten, but about one magnetic run in fifty ended in another state."}, "notes": ["A learned potential took the relaxation's first steps, and DFT finished it. No distortion of lower symmetry was looked for, except any that an order of spins or orbitals brings, so the crystal may be unstable against one.", "The hull is built from a list of measured and predicted phases of these elements, in the same method. Most of those were relaxed by a learned potential and then loosely by DFT, which in a few left the potential's cell as it was.", "In our tests the cohesive energies of 22 transition metals missed by 0.4 eV per atom on average, and a compound carries its elements' errors in proportion.", "The states at the Fermi level are averaged over about 0.1 eV.", "The formation energy is relative to bcc V, bcc Mo and α-rhombohedral B."], "values": {"formation_energy_eV_per_atom": -0.545, "energy_above_hull_meV_per_atom": 74, "cohesive_energy_eV_per_atom": 6.21, "band_gap_eV": 0.0, "states_at_fermi_level_per_eV_per_atom": 0.42, "unenhanced_sommerfeld_coefficient_mJ_per_K2_per_mol_of_atoms": 0.99, "density_g_per_cm3": 8.06, "volume_Å3_per_atom": 10.9, "magnetic_order": "none", "dimensions_of_bonding": 3, "is_polar": false, "nearest_neighbours_Å": {"B–B": 1.84, "Mo–B": 2.32, "V–B": 2.34}, "neighbours": {"V": "2 B at 2.34 Å (180° apart), 8 Mo at 2.70 Å and 4 V (2 at 3.07 and 2 at 3.12 Å)", "Mo": "6 B (4 at 2.32 and 2 at 2.36 Å), 4 V at 2.70 Å and 7 Mo at 2.97 to 3.15 Å", "B": "2 B at 1.84 Å (113° apart), 6 Mo (4 at 2.32 and 2 at 2.36 Å) and 1 V at 2.34 Å"}, "lowest_mixture_of_other_formulas": [{"formula": "V3Mo3B4", "space_group": "Amm2", "share_of_atoms": 0.667, "formation_energy_eV_per_atom": -0.678, "structure_is_from": "Alexandria"}, {"formula": "MoB", "space_group": "I4_1/amd", "share_of_atoms": 0.267, "formation_energy_eV_per_atom": -0.525, "structure_is_from": "the Materials Project"}, {"formula": "Mo", "share_of_atoms": 0.067}], "energy_above_that_mixture_meV_per_atom": 47}, "structure": {"cell": {"a": 3.075, "b": 11.369, "c": 3.116}, "sites": [["V", "2a", 0, 0, 0], ["Mo", "4j", 0, 0.3616, 0.5], ["B", "4i", 0, 0.2056, 0]], "relaxed_in": "r²SCAN", "before_relaxation": {"source": "a calculated one from the Alexandria database", "space_group": "Cmmm", "cell": {"a": 3.088, "b": 11.435, "c": 3.131}, "sites": [["V", "2a", 0, 0, 0], ["Mo", "4j", 0, 0.3614, 0.5], ["B", "4i", 0, 0.2057, 0]]}}, "notes_on_the_results": {"notes": ["The crystal lies 74 meV per atom above another structure of this formula, one built by analogy with a form of Mo₂CrB₂, in space group P4/mbm. That structure has a formation energy of −0.619 eV per atom and 10.8 Å³ per atom, and is listed with 10 atoms in its primitive cell. On its own mesh of k-points, that structure's gap is zero in r²SCAN.", "No lower state came from starting with parallel or opposed spins."]}, "run_times": {"relaxation_and_ground_state": ["The learned potential PET-OMat, first guess at the structure, which DFT may not use (5 atoms): 9 s on 4 vCPUs (AMD EPYC).", "r²SCAN single point, 9 runs: from 9 s (5 atoms, 540 k-points, spin-polarised, light settings) to 24 s (10 atoms, 288 k-points, spin-polarised, light settings) on 4 vCPUs (Intel Xeon), summing to 2.2 min.", "r²SCAN single point, 2 runs (10 atoms, 288 k-points, spin-polarised, light settings): 9 s each on 16 vCPUs (Intel Xeon).", "r²SCAN relaxation (5 atoms, 672 k-points, 7 steps): 17 s on 4 vCPUs (Intel Xeon).", "r²SCAN relaxation (5 atoms, 1,728 k-points, 4 steps): 5 s on 16 vCPUs (AMD EPYC).", "r²SCAN single point with band energies (5 atoms, 800 k-points, bands at 638 k-points): 19 s on 4 vCPUs (Intel Xeon).", "Together these used 18 vCPU-minutes."]}}